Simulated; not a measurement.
{"material": "GaAs/Hg₀.₁₈₇₅Zn₀.₈₁₂₅S₀.₅Se₀.₅ on GaAs(110)", "family": "junctions between semiconductors of different families", "design": {"substrate": "GaAs", "face": "110", "first": "GaAs", "second": "Hg0.1875Zn0.8125S0.5Se0.5"}, "junction": "GaAs/Hg₀.₁₈₇₅Zn₀.₈₁₂₅S₀.₅Se₀.₅ on GaAs(110)", "substrate": "GaAs", "face": "110", "method": "VASP. Each layer is strained to the substrate's lattice and relaxed in r²SCAN+rVV10. Its band edges are HSE06's, plus the shift that spin–orbit coupling gives the valence edge in r²SCAN. A superlattice of the two, relaxed in r²SCAN, lines them up. An alloy's conduction edge is the centre of its lowest unfolded valley. Its valence edge comes from the centre of its cell's three top levels, split again by the standard three-band formula, with its parents' calculated splitting under this strain and the cell's own strength of spin–orbit coupling.", "check_against_measurements": {"summary": "Against 14 measured junctions between families, the barrier for holes missed by 0.38 eV on average and by up to 0.75. Ten have germanium or its tin alloy as one side, six of them from one laboratory, and all ten steps came out too large in size. Only two join a III–V to a II–VI, and both came out about 0.2 eV too small. The other two, with silicon and copper chloride, came out 0.6 eV too small, and silicon-rich layers were left out of these rules after that was seen. Ten were measured on (001), where the offset depends on the interface's make-up, and all were calculated on (110). Barriers for electrons missed by 0.34 on average, their changes were no better than predicting none, and the gaps weren't scored.", "properties": {"barrier for holes": {"bar": "missed, with values 0.38 eV off on average against a bar of 0.34, though its error in a change is 0.17 where predicting no change has 0.49", "least_change_taken_as_resolved": "0.65 eV"}}, "failed": {"barrier for electrons": "an error in a change of 0.34 eV, against a bar of 0.17 and 0.33 for predicting no change"}}, "limits": "The atoms are at rest and the interfaces abrupt. Each layer is taken as coherent and uniform, whether or not it could be grown so. This method's gaps are mostly too small, by up to about 0.3 eV in cubic III–V compounds, 0.5 in cubic II–VI ones and 0.9 in ZnO, so it can close a narrow gap that is really open. Real interfaces between families mix and dope each other, which is left out. Against the centre of the top levels in cells of 256 atoms, in r²SCAN without spin–orbit coupling, an alloy's valence edge was mostly within 0.04 eV, but up to 0.12 too low in alloys of very unlike anions, whose highest, partly localised level lay up to 0.18 above it. The small cell also mixes the valleys, so the conduction edge can lie 0.3 eV above the cell's lowest level, and is then uncertain by about 0.1.", "definition": "A barrier is the step in energy that a carrier meets in passing from the first layer into the second, as the mean of the superlattice's two interfaces. For electrons it is the second layer's conduction edge less the first's, and for holes the first layer's valence edge less the second's.", "barriers_eV": {"HSE06": {"electrons": -0.3, "holes": 0.931}, "HSE06 with spin–orbit coupling": {"electrons": -0.3, "holes": 0.985}}, "alignment_as_calculated": "of type II, with electrons in the second layer and holes in the first, whose edges lie 1.00 eV apart, though its smaller barrier is near enough to zero for the method's error to change the type", "first_layer": {"material": "GaAs", "cell": "four atoms", "unstrained_a_by_Vegards_law_A": 5.651, "mean_strain_in_plane_percent": 0.0, "strain_along_growth_axis_percent": -0.0, "mean_tensile_stress_in_plane_GPa": -0.0, "mean_bond_lengths_A": {"Ga–As": 2.447}, "band_gap_eV": {"HSE06": 1.412, "HSE06 with spin–orbit coupling": 1.304}, "HSE06_valleys_above_conduction_edge_eV": {"Γ": [-0.0], "L": [0.35, 0.35, 0.35, 0.35], "Δ": [0.62, 0.62, 0.62], "X": [0.65, 0.65, 0.65]}, "r2SCAN_splitting_of_top_two_valence_bands_eV": 0.0, "structure_before_relaxing": {"cell_A": [[3.996, 0.0, 0.0], [0.0, 5.651, 0.0], [0.0, 0.0, 3.996]], "symbols": ["Ga", "As", "Ga", "As"], "positions_A": [[0.0, 0.0, 0.999], [0.0, 1.413, 2.997], [1.998, 2.826, 2.997], [1.998, 4.238, 0.999]]}, "structure_after_relaxing": {"cell_A": [[3.996, 0.0, 0.0], [0.0, 5.651, 0.0], [0.0, 0.0, 3.996]], "symbols": ["Ga", "As", "Ga", "As"], "positions_A": [[0.0, 0.0, 0.999], [0.0, 1.413, 2.997], [1.998, 2.826, 2.997], [1.998, 4.238, 0.999]]}}, "second_layer": {"material": "Hg0.1875Zn0.8125S0.5Se0.5", "cell": "one special quasirandom structure of 32 atoms", "unstrained_a_by_Vegards_law_A": 5.608, "mean_strain_in_plane_percent": 0.77, "strain_along_growth_axis_percent": -0.7, "mean_tensile_stress_in_plane_GPa": 1.1, "mean_bond_lengths_A": {"Hg–S": 2.547, "Hg–Se": 2.63, "Zn–S": 2.356, "Zn–Se": 2.454}, "band_gap_eV": {"HSE06": 2.043, "HSE06 with spin–orbit coupling": 1.989}, "HSE06_valleys_above_conduction_edge_eV": {"Γ": [0.0], "L": [1.38, 1.38, 1.47, 1.46], "X": [1.92, 1.85, 1.8], "Δ": [2.03, 1.97, 1.87]}, "splitting_of_top_two_valence_bands_from_its_parents_under_this_strain_eV": 0.051, "small_cells_own_highest_level_above_the_valence_edge_eV": 0.029, "structure_before_relaxing": {"cell_A": [[7.992, 0.0, 0.0], [0.0, 11.302, 0.0], [0.0, 0.0, 7.895]], "symbols": ["Hg", "S", "Zn", "Se", "Zn", "S", "Zn", "Se", "Hg", "S", "Hg", "Se", "Zn", "Se", "Zn", "S", "Zn", "S", "Zn", "Se", "Zn", "Se", "Zn", "S", "Zn", "Se", "Zn", "S", "Zn", "Se", "Zn", "S"], "positions_A": [[0.0, 0.0, 0.987], [0.0, 1.413, 2.96], [1.998, 2.826, 2.96], [1.998, 4.238, 0.987], [0.0, 0.0, 4.934], [0.0, 1.413, 6.908], [1.998, 2.826, 6.908], [1.998, 4.238, 4.934], [0.0, 5.651, 0.987], [0.0, 7.064, 2.96], [1.998, 8.476, 2.96], [1.998, 9.889, 0.987], [0.0, 5.651, 4.934], [0.0, 7.064, 6.908], [1.998, 8.476, 6.908], [1.998, 9.889, 4.934], [3.996, 0.0, 0.987], [3.996, 1.413, 2.96], [5.994, 2.826, 2.96], [5.994, 4.238, 0.987], [3.996, 0.0, 4.934], [3.996, 1.413, 6.908], [5.994, 2.826, 6.908], [5.994, 4.238, 4.934], [3.996, 5.651, 0.987], [3.996, 7.064, 2.96], [5.994, 8.476, 2.96], [5.994, 9.889, 0.987], [3.996, 5.651, 4.934], [3.996, 7.064, 6.908], [5.994, 8.476, 6.908], [5.994, 9.889, 4.934]]}, "structure_after_relaxing": {"cell_A": [[7.992, 0.0, 0.0], [0.0, 11.302, 0.0], [0.0, 0.0, 7.876]], "symbols": ["Hg", "S", "Zn", "Se", "Zn", "S", "Zn", "Se", "Hg", "S", "Hg", "Se", "Zn", "Se", "Zn", "S", "Zn", "S", "Zn", "Se", "Zn", "Se", "Zn", "S", "Zn", "Se", "Zn", "S", "Zn", "Se", "Zn", "S"], "positions_A": [[-0.087, 0.087, 0.979], [-0.02, 1.49, 3.107], [2.028, 2.675, 3.008], [2.096, 4.085, 1.001], [-0.027, 0.018, 4.939], [-0.023, 1.514, 6.744], [1.966, 2.754, 6.834], [1.983, 4.251, 4.898], [0.0, 5.677, 1.002], [-0.167, 7.105, 3.099], [1.983, 8.427, 3.052], [2.105, 9.935, 0.895], [-0.097, 5.616, 4.886], [-0.02, 7.222, 6.753], [2.034, 8.551, 6.768], [1.986, 10.077, 5.009], [4.086, 0.048, 1.049], [4.021, 1.367, 2.998], [5.966, 2.743, 3.066], [5.909, 4.061, 0.994], [4.017, -0.041, 4.881], [4.03, 1.393, 6.863], [6.029, 2.81, 6.783], [6.001, 4.208, 4.916], [4.021, 5.598, 0.944], [4.148, 6.961, 2.965], [6.015, 8.565, 2.998], [5.879, 9.831, 1.011], [4.079, 5.545, 4.941], [4.011, 7.078, 6.853], [5.951, 8.613, 6.863], [5.996, 9.964, 4.909]]}}, "superlattice_before_relaxing": {"cell_A": [[7.992, 0.0, 0.0], [0.0, 11.302, 0.0], [0.0, 0.0, 31.735]], "symbols": ["Ga", "As", "Ga", "As", "Ga", "As", "Ga", "As", "Ga", "As", "Ga", "As", "Ga", "As", "Ga", "As", "Ga", "As", "Ga", "As", "Ga", "As", "Ga", "As", "Ga", "As", "Ga", "As", "Ga", "As", "Ga", "As", "Ga", "As", "Ga", "As", "Ga", "As", "Ga", "As", "Ga", "As", "Ga", "As", "Ga", "As", "Ga", "As", "Ga", "As", "Ga", "As", "Ga", "As", "Ga", "As", "Ga", "As", "Ga", "As", "Ga", "As", "Ga", "As", "Hg", "S", "Zn", "Se", "Zn", "S", "Zn", "Se", "Hg", "S", "Hg", "Se", "Zn", "Se", "Zn", "S", "Zn", "S", "Zn", "Se", "Zn", "Se", "Zn", "S", "Zn", "Se", "Zn", "S", "Zn", "Se", "Zn", "S", "Hg", "S", "Zn", "Se", "Zn", "S", "Zn", "Se", "Hg", "S", "Hg", "Se", "Zn", "Se", "Zn", "S", "Zn", "S", "Zn", "Se", "Zn", "Se", "Zn", "S", "Zn", "Se", "Zn", "S", "Zn", "Se", "Zn", "S"], "positions_A": [[0.0, 0.0, 0.999], [0.0, 1.413, 2.997], [1.998, 2.826, 2.997], [1.998, 4.238, 0.999], [0.0, 0.0, 4.995], [0.0, 1.413, 6.993], [1.998, 2.826, 6.993], [1.998, 4.238, 4.995], [0.0, 0.0, 8.991], [0.0, 1.413, 10.989], [1.998, 2.826, 10.989], [1.998, 4.238, 8.991], [0.0, 0.0, 12.987], [0.0, 1.413, 14.984], [1.998, 2.826, 14.984], [1.998, 4.238, 12.987], [0.0, 5.651, 0.999], [0.0, 7.064, 2.997], [1.998, 8.476, 2.997], [1.998, 9.889, 0.999], [0.0, 5.651, 4.995], [0.0, 7.064, 6.993], [1.998, 8.476, 6.993], [1.998, 9.889, 4.995], [0.0, 5.651, 8.991], [0.0, 7.064, 10.989], [1.998, 8.476, 10.989], [1.998, 9.889, 8.991], [0.0, 5.651, 12.987], [0.0, 7.064, 14.984], [1.998, 8.476, 14.984], [1.998, 9.889, 12.987], [3.996, 0.0, 0.999], [3.996, 1.413, 2.997], [5.994, 2.826, 2.997], [5.994, 4.238, 0.999], [3.996, 0.0, 4.995], [3.996, 1.413, 6.993], [5.994, 2.826, 6.993], [5.994, 4.238, 4.995], [3.996, 0.0, 8.991], [3.996, 1.413, 10.989], [5.994, 2.826, 10.989], [5.994, 4.238, 8.991], [3.996, 0.0, 12.987], [3.996, 1.413, 14.984], [5.994, 2.826, 14.984], [5.994, 4.238, 12.987], [3.996, 5.651, 0.999], [3.996, 7.064, 2.997], [5.994, 8.476, 2.997], [5.994, 9.889, 0.999], [3.996, 5.651, 4.995], [3.996, 7.064, 6.993], [5.994, 8.476, 6.993], [5.994, 9.889, 4.995], [3.996, 5.651, 8.991], [3.996, 7.064, 10.989], [5.994, 8.476, 10.989], [5.994, 9.889, 8.991], [3.996, 5.651, 12.987], [3.996, 7.064, 14.984], [5.994, 8.476, 14.984], [5.994, 9.889, 12.987], [7.905, 0.087, 16.963], [7.972, 1.49, 19.09], [2.028, 2.675, 18.991], [2.096, 4.085, 16.985], [7.965, 0.018, 20.923], [7.969, 1.514, 22.728], [1.966, 2.754, 22.817], [1.983, 4.251, 20.881], [0.0, 5.677, 16.986], [7.824, 7.105, 19.082], [1.983, 8.427, 19.036], [2.105, 9.935, 16.879], [7.895, 5.616, 20.87], [7.972, 7.222, 22.737], [2.034, 8.551, 22.752], [1.986, 10.077, 20.992], [4.086, 0.048, 17.032], [4.021, 1.367, 18.982], [5.966, 2.743, 19.05], [5.909, 4.061, 16.977], [4.017, 11.261, 20.865], [4.03, 1.393, 22.846], [6.029, 2.81, 22.767], [6.001, 4.208, 20.9], [4.021, 5.598, 16.928], [4.148, 6.961, 18.948], [6.015, 8.565, 18.982], [5.879, 9.831, 16.995], [4.079, 5.545, 20.925], [4.011, 7.078, 22.837], [5.951, 8.613, 22.846], [5.996, 9.964, 20.893], [7.905, 0.087, 24.838], [7.972, 1.49, 26.966], [2.028, 2.675, 26.867], [2.096, 4.085, 24.86], [7.965, 0.018, 28.799], [7.969, 1.514, 30.604], [1.966, 2.754, 30.693], [1.983, 4.251, 28.757], [0.0, 5.677, 24.861], [7.824, 7.105, 26.958], [1.983, 8.427, 26.911], [2.105, 9.935, 24.754], [7.895, 5.616, 28.745], [7.972, 7.222, 30.612], [2.034, 8.551, 30.627], [1.986, 10.077, 28.868], [4.086, 0.048, 24.908], [4.021, 1.367, 26.857], [5.966, 2.743, 26.925], [5.909, 4.061, 24.853], [4.017, 11.261, 28.74], [4.03, 1.393, 30.722], [6.029, 2.81, 30.642], [6.001, 4.208, 28.775], [4.021, 5.598, 24.803], [4.148, 6.961, 26.824], [6.015, 8.565, 26.857], [5.879, 9.831, 24.87], [4.079, 5.545, 28.8], [4.011, 7.078, 30.712], [5.951, 8.613, 30.722], [5.996, 9.964, 28.769]]}, "superlattice_after_relaxing": {"cell_A": [[7.992, 0.0, 0.0], [0.0, 11.302, 0.0], [0.0, 0.0, 31.735]], "symbols": ["Ga", "As", "Ga", "As", "Ga", "As", "Ga", "As", "Ga", "As", "Ga", "As", "Ga", "As", "Ga", "As", "Ga", "As", "Ga", "As", "Ga", "As", "Ga", "As", "Ga", "As", "Ga", "As", "Ga", "As", "Ga", "As", "Ga", "As", "Ga", "As", "Ga", "As", "Ga", "As", "Ga", "As", "Ga", "As", "Ga", "As", "Ga", "As", "Ga", "As", "Ga", "As", "Ga", "As", "Ga", "As", "Ga", "As", "Ga", "As", "Ga", "As", "Ga", "As", "Hg", "S", "Zn", "Se", "Zn", "S", "Zn", "Se", "Hg", "S", "Hg", "Se", "Zn", "Se", "Zn", "S", "Zn", "S", "Zn", "Se", "Zn", "Se", "Zn", "S", "Zn", "Se", "Zn", "S", "Zn", "Se", "Zn", "S", "Hg", "S", "Zn", "Se", "Zn", "S", "Zn", "Se", "Hg", "S", "Hg", "Se", "Zn", "Se", "Zn", "S", "Zn", "S", "Zn", "Se", "Zn", "Se", "Zn", "S", "Zn", "Se", "Zn", "S", "Zn", "Se", "Zn", "S"], "positions_A": [[-0.006, 0.055, 1.012], [-0.002, 1.527, 2.959], [1.998, 2.942, 2.978], [1.988, 4.287, 0.952], [-0.002, 0.094, 4.946], [-0.002, 1.512, 6.941], [1.999, 2.92, 6.972], [1.999, 4.34, 4.982], [-0.002, 0.103, 8.935], [0.0, 1.509, 10.931], [1.995, 2.933, 10.978], [1.996, 4.335, 8.971], [-0.0, 0.077, 12.911], [-0.003, 1.584, 14.808], [2.066, 2.85, 14.912], [2.014, 4.357, 12.983], [-0.0, 5.689, 1.048], [0.001, 7.173, 2.977], [1.996, 8.59, 2.972], [1.99, 9.958, 0.964], [-0.002, 5.749, 4.967], [-0.001, 7.167, 6.959], [1.999, 8.576, 6.966], [2.0, 9.988, 4.974], [-0.001, 5.747, 8.944], [0.002, 7.156, 10.937], [1.995, 8.574, 10.943], [1.996, 9.995, 8.957], [-0.001, 5.76, 12.942], [-0.003, 7.261, 14.863], [2.063, 8.535, 14.891], [2.015, 9.992, 12.935], [3.997, 0.027, 1.045], [3.995, 1.523, 2.974], [5.992, 2.94, 2.968], [6.001, 4.296, 0.947], [3.997, 0.099, 4.965], [3.997, 1.509, 6.964], [5.992, 2.922, 6.964], [5.991, 4.34, 4.974], [3.997, 0.101, 8.962], [3.996, 1.525, 10.954], [5.998, 2.93, 10.964], [5.996, 4.335, 8.962], [3.998, 0.111, 12.94], [4.015, 1.398, 14.997], [5.937, 2.861, 14.868], [5.979, 4.368, 12.954], [3.993, 5.675, 1.021], [3.993, 7.168, 2.956], [5.994, 8.585, 2.953], [5.998, 9.953, 0.933], [3.996, 5.754, 4.959], [3.996, 7.164, 6.96], [5.992, 8.578, 6.973], [5.991, 9.983, 4.967], [3.997, 5.744, 8.952], [3.994, 7.172, 10.938], [5.997, 8.571, 10.984], [5.995, 9.989, 8.98], [3.997, 5.789, 12.942], [3.999, 7.07, 15.012], [5.93, 8.553, 14.992], [5.978, 9.989, 12.995], [7.872, 0.13, 16.857], [7.973, 1.358, 19.131], [2.022, 2.544, 19.02], [2.081, 4.047, 17.051], [7.97, -0.09, 20.964], [7.971, 1.398, 22.779], [1.965, 2.643, 22.845], [1.986, 4.133, 20.902], [-0.01, 5.724, 16.853], [7.816, 6.968, 19.111], [1.967, 8.288, 19.064], [2.081, 9.871, 16.929], [7.896, 5.496, 20.901], [7.978, 7.107, 22.77], [2.037, 8.447, 22.784], [1.989, 9.96, 21.013], [4.089, -0.007, 16.995], [4.021, 1.251, 19.003], [5.973, 2.609, 19.083], [5.921, 4.012, 17.036], [4.017, 11.154, 20.889], [4.029, 1.283, 22.875], [6.033, 2.696, 22.802], [6.0, 4.087, 20.928], [4.022, 5.568, 16.924], [4.151, 6.858, 18.998], [6.022, 8.444, 19.031], [5.892, 9.743, 17.048], [4.08, 5.43, 20.964], [4.013, 6.968, 22.873], [5.957, 8.499, 22.867], [5.998, 9.857, 20.925], [7.917, -0.018, 24.902], [7.974, 1.397, 27.029], [2.032, 2.578, 26.885], [2.096, 3.984, 24.882], [7.968, -0.058, 28.865], [7.974, 1.37, 30.769], [1.917, 2.768, 30.803], [1.977, 4.14, 28.767], [0.005, 5.584, 24.912], [7.825, 7.01, 27.019], [1.99, 8.325, 26.966], [2.108, 9.821, 24.795], [7.895, 5.496, 28.782], [7.983, 7.048, 30.708], [1.99, 8.534, 30.751], [1.981, 9.988, 28.915], [4.088, -0.066, 24.932], [4.02, 1.265, 26.878], [5.964, 2.644, 26.949], [5.915, 3.961, 24.882], [4.013, 11.18, 28.771], [4.006, 1.398, 30.723], [6.068, 2.803, 30.782], [6.006, 4.084, 28.807], [4.023, 5.495, 24.842], [4.154, 6.855, 26.865], [6.014, 8.469, 26.868], [5.886, 9.726, 24.885], [4.079, 5.423, 28.835], [3.999, 7.053, 30.69], [5.996, 8.541, 30.699], [6.002, 9.884, 28.751]]}, "run_times": ["r²SCAN+rVV10 relaxation of a strained layer in VASP, 2 runs (4 to 32 atoms): 31 to 2,641 s each on 16 vCPUs (AMD EPYC).", "r²SCAN and HSE06 levels of a strained layer in VASP, 2 runs (4 to 32 atoms): 118 to 1,571 s each on 16 vCPUs (AMD EPYC).", "r²SCAN levels of a strained layer, without and with spin–orbit coupling, in VASP, 2 runs (4 to 32 atoms): 30 to 696 s each on 16 vCPUs (AMD EPYC).", "r²SCAN relaxation of the superlattice in VASP, 2 runs (128 atoms): 1,542 to 4,483 s each on 60 vCPUs (AMD EPYC)."]}